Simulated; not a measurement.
{"formula": "Rb2NiP2", "space_group": "Cmcm", "property": "Bader charges", "method": {"name": "r²SCAN+rVV10, with Bader's analysis of the density", "program": "our DFT code", "known_error": "In our tests on over 100 crystals, our DFT code's and VASP's mean charges of an element differed by 0.01 e in the median, and by about 0.3 e at most, in perchlorates, where our DFT code's match a calculation with all the electrons."}, "notes": ["A Bader charge is not an oxidation state: in a salt it's usually smaller, and in an alloy it also counts how the atoms share the space.", "Our own script averages the atoms' charges, and gives any maximum of the density on a bond between two like atoms of a non-metal or metalloid to those atoms."], "caution": "The crystal's structure or ground state is in some doubt; see the notes after the results.", "values": {"mean_charges_e": {"Rb": 0.75, "Ni": 0.06, "P": -0.78}, "mean_basin_volumes_Å3": {"Rb": 27.9, "Ni": 15.0, "P": 30.1}}, "structure": {"cell": {"a": 6.61, "b": 13.91, "c": 5.695}, "sites": [["Rb", "4c", 0, 0.2131, 0.25], ["Rb", "4c", 0, 0.5896, 0.25], ["Ni", "4a", 0, 0, 0], ["P", "8g", 0.1646, 0.9042, 0.25]], "relaxed_in": "r²SCAN+rVV10", "starting_structure": "a calculated one from the Materials Project"}, "ground_state": {"method": "r²SCAN+rVV10", "program": "our DFT code", "energy_above_hull_meV_per_atom": 0, "magnetic_order": "none"}, "notes_on_the_results": {"notes": ["The remaining notes are on the crystal's structure and ground state.", "At its size, the gap in r²SCAN+rVV10 is typically 20 to 40% too narrow, by our tests, and can be under half the real one."]}, "run_times": {"this_property": ["Our DFT code, r²SCAN+rVV10 single point with Bader charges (10 atoms, 160 k-points): 51 s on 4 vCPUs (Intel Xeon)."]}}